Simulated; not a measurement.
{"formula": "VOBr", "space_group": "Pmmn", "property": "orbital make-up of the electronic states", "method": {"name": "r²SCAN+U+rVV10 (U = 1 eV on V), with Löwdin's projections of the states", "program": "our DFT code", "known_error": "In our tests on eleven compounds of Cr to Ni, VASP's U, which acts on other orbitals than our DFT code's, gave the d states 1 to 9 points more of the valence edge, in one made the lowest empty state another band's, and moved the d states' centre up by up to 0.4 eV and the anion's p down by up to 0.6 in the five where those were compared, while another choice of orbitals often changes a share by 10 to 60% of itself."}, "notes": ["Our DFT code projects the states on free atoms' orbitals, made orthogonal by Löwdin's method, and our own script averages over energy, so counts and shares are approximate.", "A shell's centre is the mean energy of the middle 80% of its filled states, over all its element's atoms, and its marks are the means around their 10% and 90% points. Its count includes its share of the bonds, so a formally empty shell has one too.", "What a shell has below the lowest energy that is counted, as in the 2s bands of N, O and F, is left out, so its count can be short.", "Energies are from the valence-band top, and states are counted down to −12 eV. A shell may have gaps between its marks, so its centre is a mean and needn't be a level. Weight in a distant band can pull a mark far out, and the centre too.", "The U lowers the filled states of the shell that it acts on and raises the empty ones, so these figures depend on its size.", "The shares of the highest filled and the lowest empty state are means over any states that are degenerate with them. Those within 0.3 eV can differ, since a flatter band nearby can outweigh that state.", "The rest of the states lies in shells that aren't named, such as most elements' outer s, or in no orbital, as between the atoms. Most metals' empty p shells aren't projected on, so their neighbours' counts and shares take in part of that weight.", "These states are calculated without spin–orbit coupling, which would split Br 4p.", "The remaining notes are on the crystal's structure and ground state.", "In our tests on oxides, the gap in r²SCAN with a U missed measured ones by 0.5 eV on average, and was about as often too wide as too narrow.", "r²SCAN+U+rVV10 can choose the wrong magnetic order, or give one to a crystal that really has none."], "caution": "The crystal's structure or ground state is in some doubt; see the notes after the results.", "values": {"filled_shells": {"V 3d": {"electrons_per_atom": 3.2, "centre_eV": -2.17, "lower_mark_eV": -5.4, "upper_mark_eV": -0.2}, "O 2p": {"electrons_per_atom": 5.0, "centre_eV": -4.42, "lower_mark_eV": -6.1, "upper_mark_eV": -2.1}, "Br 4p": {"electrons_per_atom": 5.4, "centre_eV": -2.68, "lower_mark_eV": -4.4, "upper_mark_eV": -1.4}}, "shares_within_0.3_eV_of_the_valence_band_top_percent": {"V 3d": 70, "Br 4p": 15, "O 2p": 13, "the rest": 1}, "shares_within_0.3_eV_of_the_conduction_band_bottom_percent": {"V 3d": 88, "O 2p": 5, "Br 4p": 4, "the rest": 3}, "shares_of_the_highest_filled_state_percent": {"V 3d": 58, "Br 4p": 32, "O 2p": 10, "the rest": 1}, "shares_of_the_lowest_empty_state_percent": {"V 3d": 91, "Br 4p": 3, "O 2p": 3, "the rest": 2}}, "structure": {"origin_choice": 2, "cell": {"a": 3.418, "b": 3.759, "c": 8.42}, "sites": [["V", "2a", 0.25, 0.25, 0.1069], ["O", "2b", 0.25, 0.75, 0.0401], ["Br", "2b", 0.25, 0.75, 0.6731]], "relaxed_in": "r²SCAN+U+rVV10 (U = 1 eV on V)", "starting_structure": "a measured one from the Crystallography Open Database"}, "ground_state": {"method": "r²SCAN+U+rVV10", "program": "our DFT code", "energy_above_hull_meV_per_atom": 0, "magnetic_order": "antiferromagnetic"}, "notes_on_the_results": {"notes": ["The remaining notes are on the crystal's structure and ground state.", "In its magnetic order, a distortion strains the crystal by up to 0.4%, which is averaged out in the structure that is given.", "The electrons with a U may settle in several states, and this is the lowest that a search found in this cell."]}, "run_times": {"this_property": ["Our DFT code, r²SCAN+U+rVV10 single point with density of states (12 atoms, 75 k-points, 847-point k-mesh for the density of states, spin-polarised): 44 s on 16 vCPUs (AMD EPYC)."]}}